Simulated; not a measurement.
{"formula": "Ca2Rh2Ga3", "space_group": "C2/m", "property": "orbital make-up of the electronic states", "method": {"name": "r²SCAN, with Löwdin's projections of the states", "program": "our DFT code", "known_error": "In our tests on 61 crystals, our DFT code and VASP agreed within 0.05 eV on a centre and 1 point on a share nine times in ten, but another choice of orbitals often changes a share by 10 to 60% of itself, and typically moves a centre by 0.1 eV, or by 0.3 for an early metal's d and 0.7 for a metal's p."}, "notes": ["Our DFT code projects the states on free atoms' orbitals, made orthogonal by Löwdin's method, and our own script averages over energy, so counts and shares are approximate.", "A shell's centre is the mean energy of the middle 80% of its filled states, over all its element's atoms, and its marks are the means around their 10% and 90% points. Its count includes its share of the bonds, so a formally empty shell has one too.", "Energies are from the Fermi level, and states are counted down to −12 eV, or −17 for Ga 4s and Ga 4p. A shell may have gaps between its marks, so its centre is a mean and needn't be a level. Weight in a distant band can pull a mark far out, and the centre too.", "Densities of states are of both spins, and are converged to about 5%, except beside narrow peaks and in dips. Those at the Fermi level are averaged over about 0.1 eV, so beside a steep edge they take in its tail.", "The rest of the states lies in shells that aren't named, such as most elements' outer s, or in no orbital, as between the atoms. Most metals' empty p shells aren't projected on, so their neighbours' counts and shares take in part of that weight.", "The empty d shell of Ca is projected on for the shares, and not for the counts.", "The d shell of Ca is wide enough to take in part of the neighbours' states, so its weight at the Fermi level can be too high."], "structure": {"cell": {"a": 10.449, "b": 3.945, "c": 7.321, "beta": 115.77}, "sites": [["Ca", "4i", 0.359, 0, 0.2327], ["Rh", "4i", 0.3732, 0, 0.7938], ["Ga", "2a", 0, 0, 0], ["Ga", "4i", 0.149, 0, 0.4455]], "relaxed_in": "r²SCAN", "starting_structure": "a calculated one from the Open Quantum Materials Database"}, "values": {"filled_shells": {"Rh 4d": {"electrons_per_atom": 8.6, "centre_eV": -2.43, "lower_mark_eV": -4.1, "upper_mark_eV": -1.2}, "Ga 4s": {"electrons_per_atom": 1.3, "centre_eV": -6.54, "lower_mark_eV": -8.8, "upper_mark_eV": -2.1}, "Ga 4p": {"electrons_per_atom": 2.3, "centre_eV": -2.89, "lower_mark_eV": -6.6, "upper_mark_eV": -0.6}}, "states_at_the_fermi_level_per_eV_per_atom": 0.36, "mean_states_per_eV_per_atom_in_ranges_from_the_fermi_level": {"−1.5 to 0 eV": 0.53, "−0.3 to 0 eV": 0.36, "0 to 0.3 eV": 0.39, "0 to 1.5 eV": 0.42}, "shares_at_the_fermi_level_percent": {"Ga 4p": 42, "Rh 4d": 26, "Ca 3d": 17, "Ga 4s": 5, "the rest": 11}, "states_at_the_fermi_level_per_eV_per_atom_of_its_element": {"Ca 3d": 0.21, "Rh 4d": 0.32, "Ga 4s": 0.042, "Ga 4p": 0.35}}, "ground_state": {"method": "r²SCAN", "program": "our DFT code", "energy_above_hull_meV_per_atom": 16, "magnetic_order": "none"}, "notes_on_the_results": {"notes": ["Within 1.5 eV of the Fermi level the density of states, per eV and atom and averaged over about 0.1 eV, is highest (0.81) at −1.15 eV. Within 1.5 eV of the Fermi level it is lowest (0.34) at −0.05 eV."]}, "run_times": {"this_property": ["Our DFT code, r²SCAN single point with density of states, 2 runs (7 atoms, 10×10×10 k-mesh, 19×19×19 k-mesh for the density of states): 68 to 81 s each on 16 vCPUs (AMD EPYC).", "Of these, the runs added for the analysis of the shells (methods run: r²SCAN) used 22 vCPU-minutes.", "Of these, the runs added for the analysis of the Fermi level (methods run: r²SCAN) used 18 vCPU-minutes.", "A calculation may also rest on runs that weren't added for it."]}}